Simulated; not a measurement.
{"formula": "LaScRuGe2", "space_group": "I-4m2", "property": "relaxed structure and formation energy", "method": {"name": "r²SCAN", "program": "dft", "known_error": "On alloys and other crystals with few anions or none in our tests, it missed measured formation enthalpies by 0.05 eV per atom and volumes by 1.5% on average. Its competing phases and elements may have used any of our builds. Put on one zero, their energies agreed within 0.13 meV per atom in nine of ten, but about one magnetic run in fifty ended in another state."}, "notes": ["A learned potential took the relaxation's first steps, and DFT finished it. No distortion of lower symmetry was looked for, except any that an order of spins or orbitals brings, so the crystal may be unstable against one.", "The hull is built from a list of measured and predicted phases of these elements, in the same method. Most of those were relaxed by a learned potential and then loosely by DFT, which in a few left the potential's cell as it was.", "In our tests the cohesive energies of 22 transition metals missed by 0.4 eV per atom on average, and a compound carries its elements' errors in proportion.", "The states at the Fermi level are averaged over about 0.1 eV.", "Our list of phases has no other structure of this formula, so none was compared."], "values": {"formation_energy_eV_per_atom": -0.805, "energy_above_hull_meV_per_atom": 81, "cohesive_energy_eV_per_atom": 5.21, "band_gap_eV": 0.0, "states_at_fermi_level_per_eV_per_atom": 0.56, "unenhanced_sommerfeld_coefficient_mJ_per_K2_per_mol_of_atoms": 1.32, "density_g_per_cm3": 7.02, "volume_Å3_per_atom": 20.34, "magnetic_order": "none", "dimensions_of_bonding": 3, "is_polar": false, "nearest_neighbours_Å": {"Ge–Ge": 2.59, "Ru–Ge": 2.65, "Sc–Ge": 2.65, "La–Ge": 3.22}, "neighbours": {"La": "8 Ge at 3.22 Å, 4 Sc at 3.59 Å and 4 Ru at 3.59 Å", "Sc": "4 Ge at 2.65 Å, 4 Ru at 2.95 Å and 4 La at 3.59 Å", "Ru": "4 Ge at 2.65 Å, 4 Sc at 2.95 Å and 4 La at 3.59 Å", "Ge": "1 Ge at 2.59 Å, 2 Sc at 2.65 Å, 2 Ru at 2.65 Å and 4 La at 3.22 Å"}, "lowest_mixture_of_other_formulas": [{"formula": "ScRuGe", "space_group": "P-62m", "share_of_atoms": 0.6, "formation_energy_eV_per_atom": -0.849, "structure_is_from": "the Materials Project"}, {"formula": "LaGe", "space_group": "Cmcm", "share_of_atoms": 0.4, "formation_energy_eV_per_atom": -0.942, "structure_is_from": "the Materials Project"}], "energy_above_that_mixture_meV_per_atom": 81}, "structure": {"cell": {"a": 4.167, "c": 11.715}, "sites": [["La", "2a", 0, 0, 0], ["Sc", "2c", 0, 0.5, 0.25], ["Ru", "2d", 0, 0.5, 0.75], ["Ge", "4e", 0, 0, 0.3894]], "relaxed_in": "r²SCAN", "before_relaxation": {"source": "a calculated one from the Alexandria database", "space_group": "I-4m2", "cell": {"a": 4.171, "c": 11.798}, "sites": [["La", "2a", 0, 0, 0], ["Sc", "2c", 0, 0.5, 0.25], ["Ru", "2d", 0, 0.5, 0.75], ["Ge", "4e", 0, 0, 0.3903]]}}, "notes_on_the_results": {"notes": ["The formation energy is relative to double hcp La, hcp Sc (ferromagnetic in r²SCAN, unlike the real metal; the moments lower that metal by about 40 meV per Sc atom), hcp Ru and diamond Ge.", "No lower state came from starting with parallel or opposed spins."]}, "run_times": {"relaxation_and_ground_state": ["The learned potential PET-MAD, first guess at the structure, which DFT may not use (5 atoms): 14 s on 4 vCPUs (AMD EPYC).", "r²SCAN single point, 8 runs: from 6 s (5 atoms, 288 k-points, light settings) to 46 s (10 atoms, 144 k-points, spin-polarised, light settings) on 4 vCPUs, summing to 2.7 min.", "r²SCAN single point (10 atoms, 144 k-points, spin-polarised, light settings): 17 s on 16 vCPUs (AMD EPYC).", "r²SCAN relaxation (5 atoms, 400 k-points, 5 steps): 16 s on 4 vCPUs (Intel Xeon).", "r²SCAN single point with band energies (5 atoms, 512 k-points, bands at 187 k-points): 11 s on 4 vCPUs (AMD EPYC).", "Together these used 18 vCPU-minutes."]}}